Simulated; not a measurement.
{"formula": "Ba5Nb4O15", "space_group": "P-3m1", "property": "the band gap as a Kohn–Sham gap plus an explicit derivative discontinuity", "method": {"name": "the GLLB-SC potential, starting from the crystal as relaxed in r²SCAN", "program": "GPAW 26.7.0", "run_in": "GLLB-SC", "in_general": "Kuisma and colleagues' potential (2010) models exact exchange, and jumps when an electron is added. It runs self-consistently on the ground state's structure, in any antiferromagnetic order, without spin–orbit coupling. Against measured gaps (Tran and Blaha's list, 2017), at measured cells, ours err by 0.35 eV without bias for 29 common s–p semiconductors. They average 0.8 eV too high for 19 wide-gap insulators, and 0.9 too low for four copper(I) compounds. GPAW gives the levels and the discontinuity, and our own scripts find the band edges. Any check in JDFTx uses pseudopotentials from an atomic solver of our own, since it can't read GPAW's files."}, "structure": {"cell": {"a": 5.811, "c": 11.821}, "sites": [["Ba", "1a", 0, 0, 0], ["Ba", "2d", "1/3", "2/3", 0.2083], ["Ba", "2d", "1/3", "2/3", 0.5708], ["Nb", "2c", 0, 0, 0.317], ["Nb", "2d", "1/3", "2/3", 0.8948], ["O", "3e", 0.5, 0, 0], ["O", "6i", 0.1634, 0.8366, 0.3871], ["O", "6i", 0.1696, 0.8304, 0.8082]], "relaxed_in": "r²SCAN", "starting_structure": "a measured one from the Crystallography Open Database"}, "values": {"band_gap_in_GLLB-SC_in_eV": 4.97, "excess_of_the_least_direct_gap_over_the_band_gap_in_GLLB-SC_in_eV": 0.02}, "notes_on_the_results": {"notes": ["Band gap in GLLB-SC, by GPAW, on the structure that r²SCAN gave: 4.97 eV, indirect, from A to Γ. At their nearest, the two edges' k-points lie 0.27 Å⁻¹ apart. The least direct gap is 4.98 eV, at A.", "The Kohn–Sham levels lie 3.79 eV apart, and the derivative discontinuity raises the empty ones by 1.17 eV.", "Band gap in r²SCAN itself, by our DFT code in the ground state: 3.21 eV, indirect, from A to Γ."]}, "run_times": {"this_calculation": ["GPAW, GLLB-SC ground state and band-edge search (24 atoms, 36 k-points): 14 min on 16 vCPUs (Intel Xeon)."]}}